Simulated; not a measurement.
{"formula": "Cu2SnTe4", "space_group": "I-42m", "property": "orbital make-up of the electronic states", "method": {"name": "r²SCAN+rVV10, with Löwdin's projections of the states", "program": "our DFT code", "known_error": "In our tests on 61 crystals, our DFT code and VASP agreed within 0.05 eV on a centre and 1 point on a share nine times in ten, but another choice of orbitals often changes a share by 10 to 60% of itself, and typically moves a centre by 0.1 eV, or by 0.3 for an early metal's d and 0.7 for a metal's p."}, "notes": ["Our DFT code projects the states on free atoms' orbitals, made orthogonal by Löwdin's method, and our own script averages over energy, so counts and shares are approximate.", "A shell's centre is the mean energy of the middle 80% of its filled states, over all its element's atoms, and its marks are the means around their 10% and 90% points. Its count includes its share of the bonds, so a formally empty shell has one too.", "Energies are from the Fermi level, and states are counted down to −12 eV, or −17 for Sn 5s, Sn 5p, Te 5s and Te 5p. A shell may have gaps between its marks, so its centre is a mean and needn't be a level. Weight in a distant band can pull a mark far out, and the centre too.", "Densities of states are of both spins, and are converged to about 5%, except beside narrow peaks and in dips. Those at the Fermi level are averaged over about 0.1 eV, so beside a steep edge they take in its tail.", "The rest of the states lies in shells that aren't named, such as most elements' outer s, or in no orbital, as between the atoms. Most metals' empty p shells aren't projected on, so their neighbours' counts and shares take in part of that weight.", "These states are calculated without spin–orbit coupling, which would split Sn 5p and Te 5p."], "values": {"filled_shells": {"Cu 3d": {"electrons_per_atom": 9.7, "centre_eV": -2.73, "lower_mark_eV": -3.7, "upper_mark_eV": -1.4}, "Sn 5s": {"electrons_per_atom": 1.4, "centre_eV": -7.86, "lower_mark_eV": -12.1, "upper_mark_eV": -4.4}, "Sn 5p": {"electrons_per_atom": 2.3, "centre_eV": null, "lower_mark_eV": null, "upper_mark_eV": -1.3}, "Te 5s": {"electrons_per_atom": 1.8, "centre_eV": -11.25, "lower_mark_eV": -12.1, "upper_mark_eV": -6.8}, "Te 5p": {"electrons_per_atom": 4.4, "centre_eV": -2.75, "lower_mark_eV": -5.1, "upper_mark_eV": -0.6}}, "states_at_the_fermi_level_per_eV_per_atom": 0.55, "mean_states_per_eV_per_atom_in_ranges_from_the_fermi_level": {"−1.5 to 0 eV": 0.75, "−0.3 to 0 eV": 0.55, "0 to 0.3 eV": 0.59, "0 to 1.5 eV": 0.28}, "shares_at_the_fermi_level_percent": {"Te 5p": 74, "Cu 3d": 17, "Sn 5p": 3, "Te 5s": 1, "Sn 5s": 1, "the rest": 4}, "states_at_the_fermi_level_per_eV_per_atom_of_its_element": {"Cu 3d": 0.33, "Sn 5s": 0.025, "Sn 5p": 0.11, "Te 5s": 0.012, "Te 5p": 0.71}}, "structure": {"cell": {"a": 5.975, "c": 11.191}, "sites": [["Cu", "4d", 0, 0.5, 0.25], ["Sn", "2a", 0, 0, 0], ["Te", "8i", 0.2162, 0.2162, 0.372]], "relaxed_in": "r²SCAN+rVV10", "starting_structure": "a calculated one from the Alexandria database"}, "ground_state": {"method": "r²SCAN+rVV10", "program": "our DFT code", "energy_above_hull_meV_per_atom": 57, "magnetic_order": "none"}, "notes_on_the_results": {"notes": ["Part of Sn 5p lies far down, among the s bands, which pull its lower mark down to −11.3 eV, and can pull its centre too, which comes out at −4.26 eV, so neither is given as a value.", "Within 1.5 eV of the Fermi level the density of states, per eV and atom and averaged over about 0.1 eV, is highest (0.94) at −0.90 eV. Within 1.5 eV of the Fermi level it is lowest (0.062) at +0.85 eV."]}, "run_times": {"this_property": ["Our DFT code, r²SCAN+rVV10 single point with density of states (7 atoms, 7×7×7 k-mesh, 13×13×13 k-mesh for the density of states): 37 s on 16 vCPUs (AMD EPYC)."]}}